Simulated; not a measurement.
{"formula": "TlFeMo2O8", "space_group": "Pnma", "property": "altermagnetism and spin splitting", "method": {"name": "r²SCAN+U (U = 2.5 eV on Fe and 2.7 eV on Mo)", "program": "dft", "known_error": "Its classing of a given order agreed with a second analysis for all 137 antiferromagnets in our tests, so it is as sure as the calculated order and structure."}, "notes": ["In the calculated order, spins are opposed in all of the Fe–Fe pairs at 5.63 Å and in none at 5.70 Å. The real crystal's pattern can be another.", "The values leave out spin–orbit coupling.", "The remaining notes are on the crystal's structure and ground state.", "In our tests on oxides, the gap in r²SCAN with a U missed measured ones by 0.5 eV on average, and was about as often too wide as too narrow.", "r²SCAN+U can choose the wrong magnetic order, or give one to a crystal that really has none."], "structure": {"cell": {"a": 14.893, "b": 5.7, "c": 8.906}, "sites": [["Tl", "4c", 0.1189, 0.25, 0.0706], ["Fe", "4c", 0.3788, 0.25, 0.1827], ["Mo", "4c", 0.2203, 0.25, 0.4937], ["Mo", "4c", 0.471, 0.25, 0.7949], ["O", "4c", 0.1319, 0.25, 0.3691], ["O", "4c", 0.3198, 0.25, 0.3827], ["O", "4c", 0.3755, 0.25, 0.6838], ["O", "4c", 0.442, 0.25, 0.9868], ["O", "8d", 0.0363, 0.5011, 0.7551], ["O", "8d", 0.2094, 0.5103, 0.6045]], "relaxed_in": "r²SCAN+U (U = 2.5 eV on Fe and 2.7 eV on Mo)", "starting_structure": "a calculated one from the Materials Project"}, "values": {"is_altermagnet": false, "largest_spin_moment_within_a_sphere_μB": 4.03, "best_other_order_less_best_altermagnet_meV_per_magnetic_atom": -0.9}, "ground_state": {"method": "r²SCAN+U", "program": "dft", "energy_above_hull_meV_per_atom": 0, "magnetic_order": "antiferromagnetic"}, "notes_on_the_results": {"notes": ["It isn't an altermagnet, since an inversion takes one spin's atoms to the other's, which makes the two spins' bands the same at every k-point. Of the orders that were searched, the best altermagnet lies 0.9 meV per Fe higher. That compares the best order of each sort on the structure and k-points of the search's rougher runs, and so leaves out what each gains by relaxing."]}}